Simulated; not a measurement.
{"formula": "C13H15N3O2", "space_group": "P2_1/m", "property": "band gap", "method": {"name": "HSE06, without phonons or spin–orbit coupling, but for the values that name the coupling", "program": "dft", "known_error": ""}, "notes": ["Coordinates of k are in the reciprocal axes of the conventional cell."], "structure": {"cell": {"a": 8.341, "b": 6.548, "c": 10.625, "beta": 101.81}, "sites": [["C", "2e", 0.0289, 0.25, 0.3454], ["C", "2e", 0.0464, 0.25, 0.5757], ["C", "2e", 0.12, 0.25, 0.4695], ["C", "2e", 0.177, 0.25, 0.6934], ["C", "2e", 0.3, 0.25, 0.5151], ["C", "2e", 0.7846, 0.25, 0.4364], ["C", "2e", 0.8587, 0.25, 0.3299], ["C", "2e", 0.878, 0.25, 0.5612], ["C", "2e", 0.8971, 0.25, 0.0227], ["C", "4f", 0.3098, 0.5674, 0.1216], ["C", "4f", 0.4866, 0.5641, 0.1932], ["H", "2e", 0.0887, 0.25, 0.2641], ["H", "2e", 0.6526, 0.25, 0.4243], ["H", "2e", 0.7825, 0.25, 0.234], ["H", "2e", 0.8189, 0.25, 0.643], ["H", "2e", 0.9799, 0.25, 0.9542], ["H", "4f", 0.0778, 0.6138, 0.9171], ["H", "4f", 0.2286, 0.5578, 0.1917], ["H", "4f", 0.2859, 0.0665, 0.0589], ["H", "4f", 0.4314, 0.0519, 0.8752], ["H", "4f", 0.4946, 0.5665, 0.7417], ["O", "2e", 0.1649, 0.25, 0.8053], ["O", "2e", 0.4054, 0.25, 0.4521], ["N", "2e", 0.3256, 0.25, 0.6502], ["N", "2e", 0.4818, 0.25, 0.7283], ["N", "2e", 0.7257, 0.25, 0.9577]], "relaxed_in": "r²SCAN+rVV10", "starting_structure": "a measured one from the Crystallography Open Database"}, "values": {"band_gap_eV": 2.71, "gap_type": "direct", "valence_top_at": "zone-boundary point k = (0.5, 0, −0.5)", "conduction_bottom_at": "zone-boundary point k = (0.5, 0, −0.5)", "least_direct_gap_eV": 2.71, "band_gap_with_spin_orbit_eV": 2.71}, "ground_state": {"method": "r²SCAN+rVV10", "program": "dft", "energy_above_hull_meV_per_atom": 215, "band_gap_eV": 1.67, "magnetic_order": "none"}, "notes_on_the_results": {"notes": ["Spin–orbit coupling doesn't change the gap in r²SCAN on this structure, and so is taken not to change HSE06's.", "The remaining notes are on the crystal's structure and ground state.", "Its volume ends 7% smaller than in the measured structure from which it began. The calculation leaves out thermal and zero-point expansion."]}, "run_times": {"this_property": ["HSE06 single point with band energies (66 atoms, 18 k-points, bands at 6 k-points): 37 s on 32 vCPUs (Intel Xeon).", "r²SCAN single point, 2 runs (66 atoms): 9 s (18 k-points) and 17 s (72 k-points) on 16 vCPUs (Intel Xeon).", "r²SCAN single point with band energies, 2 runs (66 atoms, 18 k-points): 19 s (bands at 17 k-points) and 23 s (bands at 55 k-points) on 16 vCPUs (Intel Xeon).", "r²SCAN+SOC single point with band energies (66 atoms, 18 k-points, with a search for the band edges over many further k-points): 28 s on 16 vCPUs (Intel Xeon).", "Together these used 45 vCPU-minutes.", "Of these, the runs added for a study of the band edges with spin–orbit coupling (methods run: r²SCAN, r²SCAN+SOC) used 26 vCPU-minutes.", "A calculation may also rest on runs that weren't added for it."]}}